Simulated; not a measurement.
{"formula": "CuAg2In4", "space_group": "C2/m", "property": "orbital make-up of the electronic states", "method": {"name": "r²SCAN, with Löwdin's projections of the states", "program": "our DFT code", "known_error": "In our tests on 61 crystals, our DFT code and VASP agreed within 0.05 eV on a centre and 1 point on a share nine times in ten, but another choice of orbitals often changes a share by 10 to 60% of itself, and typically moves a centre by 0.1 eV, or by 0.3 for an early metal's d and 0.7 for a metal's p."}, "notes": ["Our DFT code projects the states on free atoms' orbitals, made orthogonal by Löwdin's method, and our own script averages over energy, so counts and shares are approximate.", "A shell's centre is the mean energy of the middle 80% of its filled states, over all its element's atoms, and its marks are the means around their 10% and 90% points. Its count includes its share of the bonds, so a formally empty shell has one too.", "Energies are from the Fermi level, and states are counted down to −12 eV, or −17 for In 5s and In 5p. A shell may have gaps between its marks, so its centre is a mean and needn't be a level. Weight in a distant band can pull a mark far out, and the centre too.", "Densities of states are of both spins, and are converged to about 5%, except beside narrow peaks and in dips. Those at the Fermi level are averaged over about 0.1 eV, so beside a steep edge they take in its tail.", "The rest of the states lies in shells that aren't named, such as most elements' outer s, or in no orbital, as between the atoms. Most metals' empty p shells aren't projected on, so their neighbours' counts and shares take in part of that weight.", "These states are calculated without spin–orbit coupling, which would split In 5p."], "structure": {"cell": {"a": 12.695, "b": 4.347, "c": 5.688, "beta": 109.75}, "sites": [["Cu", "2a", 0, 0, 0], ["Ag", "4i", 0.2136, 0, 0.3284], ["In", "4i", 0.1599, 0, 0.7963], ["In", "4i", 0.4472, 0, 0.6997]], "relaxed_in": "r²SCAN", "starting_structure": "a calculated one from the Alexandria database"}, "values": {"filled_shells": {"Cu 3d": {"electrons_per_atom": 9.7, "centre_eV": -3.41, "lower_mark_eV": -4.2, "upper_mark_eV": -2.7}, "Ag 4d": {"electrons_per_atom": 9.8, "centre_eV": -5.41, "lower_mark_eV": -6.3, "upper_mark_eV": -4.2}, "In 5s": {"electrons_per_atom": 1.3, "centre_eV": -5.29, "lower_mark_eV": -8.4, "upper_mark_eV": -1.4}, "In 5p": {"electrons_per_atom": 2.1, "centre_eV": -3.29, "lower_mark_eV": -7.3, "upper_mark_eV": -0.5}}, "states_at_the_fermi_level_per_eV_per_atom": 0.36, "mean_states_per_eV_per_atom_in_ranges_from_the_fermi_level": {"−1.5 to 0 eV": 0.35, "−0.3 to 0 eV": 0.35, "0 to 0.3 eV": 0.34, "0 to 1.5 eV": 0.34}, "shares_at_the_fermi_level_percent": {"In 5p": 65, "In 5s": 17, "Ag 4d": 4, "Cu 3d": 3, "the rest": 11}, "states_at_the_fermi_level_per_eV_per_atom_of_its_element": {"Cu 3d": 0.076, "Ag 4d": 0.053, "In 5s": 0.11, "In 5p": 0.41}}, "ground_state": {"method": "r²SCAN", "program": "our DFT code", "energy_above_hull_meV_per_atom": 38, "magnetic_order": "none"}, "notes_on_the_results": {"notes": ["Within 1.5 eV of the Fermi level the density of states, per eV and atom and averaged over about 0.1 eV, is highest (0.37) at −0.70 eV. Within 1.5 eV of the Fermi level it is lowest (0.31) at the upper end of that range."]}, "run_times": {"this_property": ["Our DFT code, r²SCAN single point with density of states (7 atoms, 567 k-points, 3,072-point k-mesh for the density of states): 34 s on 16 vCPUs (AMD EPYC)."]}}